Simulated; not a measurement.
{"series": "Si3H8* + Cl* → SiH3SiH2SiH2* + HCl* on tetragonal MoSi₂(112)", "what_changes": "the layer that covers the face", "about": "These values are gathered from the members' own records, and the series may have further members that aren't given here. A pair of members is compared in the methods that have both. The methods disagree on it if two put it in opposite orders, each by more than any stated margin, and it's otherwise too close to tell if one is within that margin. Signs are counted likewise. A percentage is null where the mean size is within the margin. Agreement between methods doesn't show that they're right.", "quantities": [{"quantity": "the top above the reactants, in eV", "methods_and_checks": ["Plane-wave PAW DFT. rev-vdW-DF2 made the structures and vibrations, from starts that learned potentials proposed, and r²SCAN+rVV10, optB88-vdW and RPBE are single points on those structures. optB88-vdW is close kin to rev-vdW-DF2, so their agreement shows little. RPBE has no dispersion, so it binds large fragments too weakly, to the slab and to each other. A star marks what is adsorbed. Energies are electronic, with no zero-point energy unless they say so. PET-MAD ran with D3 dispersion. A covered cell keeps its whole layer, and no barrier to getting through that is counted. Against 15 barriers of small molecules on Ru, Rh, Ir and NiAl, derived from measurements (three are those of functionals that match molecular beams, one of them RPBE), the mean absolute error was 0.41 eV (46% of the mean size) in rev-vdW-DF2, 0.50 (55%) in r²SCAN+rVV10, 0.35 (39%) in optB88-vdW and 0.16 (18%) in RPBE. On average rev-vdW-DF2 put the 7 from the gas 0.56 eV (77%) too low, the 5 splittings on the surface 0.29 eV (31%) too low and the 3 recombinations 0.28 eV (22%) too high. In rev-vdW-DF2, 29 differences between them of over 0.2 eV (0.87 on average) were 58% off, and 86% had the right sign. So rev-vdW-DF2 missed our pass mark (0.2 eV and 25%, with differences under 50% off and 85% right in sign). RPBE met it. Trends between faces are barely tested. No measured case had a halogen, a precursor or a large ligand, or was on Mo or a silicide. That check is of clean faces. Among spectators only two values were checked, water's binding among O on Ru and CO's barrier to burning among O on Rh (with 0.44 of a layer, against the measured 0.5), and the mean absolute error was 0.18 eV (20% of the mean size) in rev-vdW-DF2, 0.33 (37%) in r²SCAN+rVV10, 0.18 (21%) in optB88-vdW and 0.27 (30%) in RPBE. These are too few for a pass."], "members": [{"member": "none", "rev-vdW-DF2": 1.4, "r²SCAN+rVV10": 1.47, "optB88-vdW": 1.51, "RPBE": 1.67}, {"member": "Cl*, 10 in the cell, or 8.1 a nm²", "note": "Its own record lists doubts. ", "rev-vdW-DF2": 2.01, "r²SCAN+rVV10": 2.05, "optB88-vdW": 2.25, "RPBE": 2.63}], "agreement": {"margin": 0.05, "all methods but RPBE": {"on_each_member's_sign": {"agree": 2, "disagree": 0}, "on_each_pair's_order": {"agree": 1, "disagree": 0}}, "all methods": {"on_each_member's_sign": {"agree": 2, "disagree": 0}, "on_each_pair's_order": {"agree": 1, "disagree": 0}}, "r²SCAN+rVV10 against rev-vdW-DF2": {"on_each_member's_sign": {"agree": 2, "disagree": 0}, "on_each_pair's_order": {"agree": 1, "disagree": 0}, "mean_difference": 0.055, "mean_absolute_difference_as_percent_of_the_mean_size": 3.2, "mean_absolute_difference_in_changes_between_members_as_percent_of_their_mean_size": 4.9}, "optB88-vdW against rev-vdW-DF2": {"on_each_member's_sign": {"agree": 2, "disagree": 0}, "on_each_pair's_order": {"agree": 1, "disagree": 0}, "mean_difference": 0.175, "mean_absolute_difference_as_percent_of_the_mean_size": 10.3, "mean_absolute_difference_in_changes_between_members_as_percent_of_their_mean_size": 21.3}, "RPBE against rev-vdW-DF2": {"on_each_member's_sign": {"agree": 2, "disagree": 0}, "on_each_pair's_order": {"agree": 1, "disagree": 0}, "mean_difference": 0.445, "mean_absolute_difference_as_percent_of_the_mean_size": 26.1, "mean_absolute_difference_in_changes_between_members_as_percent_of_their_mean_size": 57.4}}}]}